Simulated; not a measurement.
{"formula": "Mg2Te2O7", "space_group": "Cm", "property": "point defect", "of": {"defect": "Mg vacancy"}, "method": {"name": "r²SCAN supercell at one k-point, searched from several starting structures in PBEsol, corrected for its size, and set against HSE06's band edges", "program": "VASP 6.6.1, with our DFT code for the band edges and the permittivity, and pydefect 0.10.1 for the correction"}, "notes": ["Charges from +4 to −2 were calculated, in a supercell of 66 atoms whose images lie 9.7 Å apart. There, at one mean-value k-point, away from Γ, VASP relaxed 20 defect structures with PBEsol, and then, with r²SCAN, the best at each charge that the defect held. A relaxation stops, often at its first step in the second functional, once it is predicted to gain under 4 meV more in the first or 8 meV in the second, and that gain is counted. One that runs out of steps may have up to 50 meV left. The size correction (after Kumagai and Oba) uses a static permittivity of 6.9 to 15.8 by axis.", "Only the nearest neighbours are listed, so longer bonds may be left out.", "The remaining notes are on the crystal's structure and ground state.", "The gap in r²SCAN is typically 20 to 30% too narrow, by our tests."], "caution": "Some of these results are doubtful; see the notes after them.", "values": {"stable_charges": null, "transition_levels": null, "formation_energy_with_fermi_level_at_valence_band_top_eV": null, "formation_energy_with_fermi_level_in_mid_gap_eV": null}, "structure": {"cell": {"a": 6.773, "b": 8.132, "c": 5.298, "beta": 96.07}, "sites": [["Mg", "4b", 0, 0.1984, 0], ["Te", "2a", 0.2654, 0, 0.567], ["Te", "2a", 0.7218, 0, 0.371], ["O", "2a", 0.0524, 0, 0.3054], ["O", "2a", 0.0801, 0, 0.8094], ["O", "2a", 0.4293, 0, 0.2801], ["O", "4b", 0.2349, 0.3285, 0.1356], ["O", "4b", 0.386, 0.1922, 0.6793]], "relaxed_in": "r²SCAN", "starting_structure": "a calculated one from the Alexandria database"}, "ground_state": {"method": "r²SCAN", "program": "our DFT code", "energy_above_hull_meV_per_atom": 59, "magnetic_order": "none"}, "notes_on_the_results": {"notes": ["The band edges are HSE06's, by our DFT code, 4.5 eV apart. Aligned by the mean electrostatic potential, HSE06's valence-band top lies 0.63 eV below r²SCAN's, and its conduction-band bottom 0.38 eV above r²SCAN's, whose gap is 3.48 eV with the supercell's settings. These values leave out spin–orbit coupling, which hardly changes the ground state's gap. Unless it is said below, a deep level stays put while those edges move, so its depth changes by that edge's shift.", "The defect's levels aren't settled, since at a charge of +4, +3, +2 and +1 the whole cell rearranged. Started from the same rearrangement, the perfect supercell gains nothing that matters in PBEsol, so the rearrangement is the defect's own, and reaches too far for this cell.", "The study goes on without counting those runs of the defect, so none of the numbers below is settled. That leaves no calculated state at a charge of +4 and +3, though one there may be stable. It may lie far lower, so any formation energy below may be far too high, and any charge beyond those that were calculated is a guess. As the Fermi level rises through the gap, the defect's charge goes from +2 to 0, then −2. (+2/0) lies 0.31 eV above the valence-band top and 4.18 eV below the conduction-band bottom. It takes more than one electron at once (negative U), and there the charge +1 lies 0.93 eV higher. (0/−2) lies 1.65 eV above the valence-band top and 2.84 eV below the conduction-band bottom. It takes more than one electron at once (negative U), and there the charge −1 lies 0.18 eV higher.", "At a charge of 0, one O atom nearby moves 1.1 Å, and then has 2 Te at 1.91 to 2.04 Å, while 4 other O atoms move 0.6 to 1.1 Å, and 4 atoms have between them formed 2 O–Te bonds of 1.99 to 2.04 Å and 1 Te–Te bond of 3.24 Å. At a charge of +2, one O atom nearby moves 1.3 Å, and then has 1 O at 1.45 Å, while 4 other O atoms move 0.7 to 1.2 Å, and 6 atoms have between them formed 1 O–O bond of 1.45 Å, 2 O–Te bonds of 2.00 to 2.06 Å and 1 Te–Te bond of 3.25 Å. At a charge of −2, its 5 nearest O (at first 1.98 to 2.29 Å away) move by up to 0.3 Å outwards.", "Formation energy, not settled: 2.78 eV with the Fermi level in mid-gap (3.36 eV at the valence-band top and −1.71 eV at the conduction-band bottom), with a chemical potential, counted from the element at 0 K, of −5.38 eV for Mg, in equilibrium with solid MgTeO₄ from the Materials Project, solid Mg₃TeO₆ from the Materials Project and solid Mg₂Te₃O₈ from the Materials Project. By these energies the crystal can't form from O₂ at 1000 K and 1 bar (−1.10 eV for O), so, of the growths that its competing phases allow, the one that needs the least of that gas is taken, whether or not it is the best. Where the energy is below zero, the defect would form until it had moved the Fermi level. These energies put the crystal 59 meV per atom above its competing phases of other formulas, so it is taken as level with them, which narrows the chemical potentials' range or fixes them.", "At a charge of 0 the defect can capture an electron from the conduction-band bottom, which frees 2.67 eV. Its luminescence isn't settled, since its levels aren't, so these numbers are only for information. The atoms then move, by 9.1 amu^½ Å in mass-weighted distance, and give 1.79 eV to phonons, so the emission peaks at 0.88 eV. Of that relaxation, 0.25 eV is the correction for the cell's size, mostly for the ions' polarisation beyond it. The motion and its forces are only those within the cell. By the forces that set off that motion, the phonons' mean energy is 37 meV, and so the Huang–Rhys factor is 48. That makes the band 0.61 eV wide at half its height in the cold, and 0.77 eV at 300 K. The two states' parabolas cross 0.11 eV up, which is the classical barrier to capture without light. Any error in HSE06's gap passes into these energies. This capture is at the level (0/−1), 1.82 eV above the valence-band top and 2.67 eV below the conduction-band bottom. That isn't among the levels above, since the state at a charge of −1 misses being stable by 0.18 eV where it comes nearest. In that state, with one unpaired electron and 82% of the atoms' spin on five O and one Te, its 5 nearest O (at first 1.98 to 2.29 Å away) move by up to 0.4 Å outwards, and one O and one Te have formed a bond of 2.35 Å.", "At a charge of +4, +3, +2, +1 and 0 at least one starting structure didn't settle, or rearranged the whole cell, and is left out. (+2/0) lies inside r²SCAN's own valence band, and is in the gap only if it really stays put while that edge moves to HSE06's.", "These further numbers aren't settled. States at a charge of +4, +3, +2 and +1 aren't counted, since the whole cell rearranged. If they are counted, then by r²SCAN's own states, at +4, +3, +2, +1, 0, −1 and −2, (+4/+2) lies 0.67 eV above the valence-band top, (+2/0) lies 1.30 eV above the valence-band top, the uncounted state at a charge of +3 misses being stable by 2.29 eV and the uncounted state at a charge of +1 misses being stable by 0.33 eV."], "on_the_method": {"known_error": "This sort of defect wasn't checked systematically, but donors' levels deeper than 0.1 eV were 0.4 eV from measured ones on average, and anion vacancies' 0.6 eV; formation energies were 0.5 eV off for Schottky and Frenkel pairs, nearly all in halides, and a like calculation of neutral oxygen vacancies was 0.8 eV off."}}, "run_times": {"this_property": ["Our DFT code, r²SCAN single point (11 atoms, 75 k-points): 12 s on 4 vCPUs (Intel Xeon).", "Our DFT code, HSE06 single point with band energies (11 atoms, 42 k-points, bands at 1 k-point): 25 s on 16 vCPUs (AMD EPYC).", "Our DFT code, r²SCAN single point with band energies (11 atoms, 144 k-points, bands at 4 k-points): 15 s on 4 vCPUs (Intel Xeon).", "Our DFT code, r²SCAN DFPT Γ-point phonons, permittivity and Born charges with their ground state (11 atoms, 75 k-points, further k-points of its own for the field's response): 18 s on 16 vCPUs (AMD EPYC).", "pydefect, finite-size charge corrections, 28 runs: 2 to 3 s each on 4 vCPUs, summing to 60 s.", "Its runs, timed or not, include those on the perfect crystal, and any on an element, but not those behind its hull of competing phases."]}}